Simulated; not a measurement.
{"series": "Core levels after adsorption of compounds of W on bare C54-TiSi₂(001)", "what_changes": "the ligands", "about": "These values are gathered from the members' own records, and the series may have further members that aren't given here. A pair of members is compared in the methods that have both. The methods disagree on it if two put it in opposite orders, each by more than any stated margin, and it's otherwise too close to tell if one is within that margin. Signs are counted likewise. A percentage is null where the mean size is within the margin. Agreement between methods doesn't show that they're right.", "quantities": [{"quantity": "W 4f7/2 binding energy from the Fermi level, in eV", "methods_and_checks": ["Plane-wave PAW DFT in VASP 6.6.1, as the difference of total energies with and without a core hole, corrected on a surface for the hole's periodic images. Each functional takes the same structure, which r²SCAN+rVV10 in our DFT code relaxed, mostly from a learned potential's proposal. Each element's binding energies are tied to one measured line, so the functionals' agreement on their size shows little, and it's their changes between members that test them. The runs have a frozen core, and on our test molecules r²SCAN's 2p shifts of Al, Si, P and S were on average 6 to 7% larger than all-electron PySCF's, by up to 0.6 eV, and some metals' were off by as large a share or more. A small shift whose initial- and final-state parts nearly cancel can be off by a larger one. A member with unlike atoms of an element gives the sort that its note names. Unless the quantity names an element, that atom can be of another element from one member to the next, as the one that binds comes first. Outside metals each face has its own zero, its vacuum level, so a change of binding energy between faces includes that of their potentials, and spectra wouldn't show it as it stands. Members can differ in their site and coverage, and their own records have the known errors."], "members": [{"member": "WCl5", "note": "4f7/2 of W in WCl5, bonded to 5 Cl, and to 2 Si and 2 Ti of the surface; its own record has a doubt; its sort is unchecked against measurements", "r²SCAN": 31.77, "RPBE": 31.72, "PBEsol": 31.7}, {"member": "WF6", "note": "4f7/2 of W in WF6, bonded to 6 F, and to 2 Si and Ti of the surface; its sort is unchecked against measurements", "r²SCAN": 33.27, "RPBE": 33.21, "PBEsol": 33.19}, {"member": "W(CO)6", "note": "4f7/2 of W in W(CO)6, bonded to 6 C; its sort is unchecked against measurements", "r²SCAN": 31.29, "RPBE": 31.29, "PBEsol": 31.27}, {"member": "W(NtBu)2(NMe2)2", "note": "4f7/2 of W in W(NtBu)2(NMe2)2, bonded to 4 N, and to 2 Si of the surface; its own record has a doubt; its sort is unchecked against measurements", "r²SCAN": 32.06, "RPBE": 31.98, "PBEsol": 31.95}], "agreement": {"margin": 0.1, "all methods": {"on_each_member's_sign": {"agree": 4, "disagree": 0}, "on_each_pair's_order": {"agree": 6, "disagree": 0}}, "RPBE against r²SCAN": {"on_each_member's_sign": {"agree": 4, "disagree": 0}, "on_each_pair's_order": {"agree": 6, "disagree": 0}, "mean_difference": -0.0475, "mean_absolute_difference_as_percent_of_the_mean_size": 0.1, "mean_absolute_difference_in_changes_between_members_as_percent_of_their_mean_size": 4.0}, "PBEsol against r²SCAN": {"on_each_member's_sign": {"agree": 4, "disagree": 0}, "on_each_pair's_order": {"agree": 6, "disagree": 0}, "mean_difference": -0.07, "mean_absolute_difference_as_percent_of_the_mean_size": 0.2, "mean_absolute_difference_in_changes_between_members_as_percent_of_their_mean_size": 4.5}}}, {"quantity": "shift of the named atom's line from the free molecule's, in eV", "methods_and_checks": ["Plane-wave PAW DFT in VASP 6.6.1, as the difference of total energies with and without a core hole, corrected on a surface for the hole's periodic images. Each functional takes the same structure, which r²SCAN+rVV10 in our DFT code relaxed, mostly from a learned potential's proposal. Each element's binding energies are tied to one measured line, so the functionals' agreement on their size shows little, and it's their changes between members that test them. The runs have a frozen core, and on our test molecules r²SCAN's 2p shifts of Al, Si, P and S were on average 6 to 7% larger than all-electron PySCF's, by up to 0.6 eV, and some metals' were off by as large a share or more. A small shift whose initial- and final-state parts nearly cancel can be off by a larger one. A member with unlike atoms of an element gives the sort that its note names. Unless the quantity names an element, that atom can be of another element from one member to the next, as the one that binds comes first. Outside metals each face has its own zero, its vacuum level, so a change of binding energy between faces includes that of their potentials, and spectra wouldn't show it as it stands. Members can differ in their site and coverage, and their own records have the known errors."], "members": [{"member": "WF6", "note": "4f7/2 of W in WF6, bonded to 6 F, and to 2 Si and Ti of the surface; counted from free WF6's W bonded to 6 F; its sort is unchecked against measurements", "r²SCAN": -8.84, "RPBE": -8.31, "PBEsol": -8.15}, {"member": "W(NtBu)2(NMe2)2", "note": "4f7/2 of W in W(NtBu)2(NMe2)2, bonded to 4 N, and to 2 Si of the surface; counted from free W(NtBu)2(NMe2)2's W bonded to 4 N; its own record has a doubt; its sort is unchecked against measurements", "r²SCAN": -2.32, "RPBE": -2.22, "PBEsol": -2.07}], "agreement": {"margin": 0.1, "all methods": {"on_each_member's_sign": {"agree": 2, "disagree": 0}, "on_each_pair's_order": {"agree": 1, "disagree": 0}}, "RPBE against r²SCAN": {"on_each_member's_sign": {"agree": 2, "disagree": 0}, "on_each_pair's_order": {"agree": 1, "disagree": 0}, "mean_difference": 0.315, "mean_absolute_difference_as_percent_of_the_mean_size": 5.6, "mean_absolute_difference_in_changes_between_members_as_percent_of_their_mean_size": 6.6}, "PBEsol against r²SCAN": {"on_each_member's_sign": {"agree": 2, "disagree": 0}, "on_each_pair's_order": {"agree": 1, "disagree": 0}, "mean_difference": 0.47, "mean_absolute_difference_as_percent_of_the_mean_size": 8.4, "mean_absolute_difference_in_changes_between_members_as_percent_of_their_mean_size": 6.7}}}, {"quantity": "shift from the substrate's own line, of a surface atom that the species has changed, in eV", "methods_and_checks": ["Plane-wave PAW DFT in VASP 6.6.1, as the difference of total energies with and without a core hole, corrected on a surface for the hole's periodic images. Each functional takes the same structure, which r²SCAN+rVV10 in our DFT code relaxed, mostly from a learned potential's proposal. Each element's binding energies are tied to one measured line, so the functionals' agreement on their size shows little, and it's their changes between members that test them. The runs have a frozen core, and on our test molecules r²SCAN's 2p shifts of Al, Si, P and S were on average 6 to 7% larger than all-electron PySCF's, by up to 0.6 eV, and some metals' were off by as large a share or more. A small shift whose initial- and final-state parts nearly cancel can be off by a larger one. A member with unlike atoms of an element gives the sort that its note names. Unless the quantity names an element, that atom can be of another element from one member to the next, as the one that binds comes first. Outside metals each face has its own zero, its vacuum level, so a change of binding energy between faces includes that of their potentials, and spectra wouldn't show it as it stands. Members can differ in their site and coverage, and their own records have the known errors."], "members": [{"member": "WF6", "note": "2p3/2 of surface Ti bonded to 8 Si, and to F of the species; its sort is unchecked against measurements", "r²SCAN": 0.94, "RPBE": 0.86, "PBEsol": 0.86}, {"member": "W(CO)6", "note": "2p3/2 of surface Ti bonded to 5 Si, and to 2 C of the species; its sort is unchecked against measurements", "r²SCAN": 0.7, "RPBE": 0.64, "PBEsol": 0.64}, {"member": "W(NtBu)2(NMe2)2", "note": "2p3/2 of surface Ti bonded to 7 Si, and to N of the species; its own record has a doubt; its sort is unchecked against measurements", "r²SCAN": 0.8, "RPBE": 0.73, "PBEsol": 0.73}], "agreement": {"margin": 0.1, "all methods": {"on_each_member's_sign": {"agree": 3, "disagree": 0}, "on_each_pair's_order": {"agree": 2, "disagree": 0, "too_close_to_tell": 1}}, "RPBE against r²SCAN": {"on_each_member's_sign": {"agree": 3, "disagree": 0}, "on_each_pair's_order": {"agree": 2, "disagree": 0, "too_close_to_tell": 1}, "mean_difference": -0.07, "mean_absolute_difference_as_percent_of_the_mean_size": 8.6, "mean_absolute_difference_in_changes_between_members_as_percent_of_their_mean_size": 8.3}, "PBEsol against r²SCAN": {"on_each_member's_sign": {"agree": 3, "disagree": 0}, "on_each_pair's_order": {"agree": 2, "disagree": 0, "too_close_to_tell": 1}, "mean_difference": -0.07, "mean_absolute_difference_as_percent_of_the_mean_size": 8.6, "mean_absolute_difference_in_changes_between_members_as_percent_of_their_mean_size": 8.3}}}, {"quantity": "C 1s binding energy from the Fermi level, in eV", "methods_and_checks": ["Plane-wave PAW DFT in VASP 6.6.1, as the difference of total energies with and without a core hole, corrected on a surface for the hole's periodic images. Each functional takes the same structure, which r²SCAN+rVV10 in our DFT code relaxed, mostly from a learned potential's proposal. Each element's binding energies are tied to one measured line, so the functionals' agreement on their size shows little, and it's their changes between members that test them. The runs have a frozen core, and on our test molecules r²SCAN's 2p shifts of Al, Si, P and S were on average 6 to 7% larger than all-electron PySCF's, by up to 0.6 eV, and some metals' were off by as large a share or more. A small shift whose initial- and final-state parts nearly cancel can be off by a larger one. A member with unlike atoms of an element gives the sort that its note names. Unless the quantity names an element, that atom can be of another element from one member to the next, as the one that binds comes first. Outside metals each face has its own zero, its vacuum level, so a change of binding energy between faces includes that of their potentials, and spectra wouldn't show it as it stands. Members can differ in their site and coverage, and their own records have the known errors."], "members": [{"member": "W(CO)6", "note": "1s of C in W(CO)6, bonded to O and W, and to 2 Si and Ti of the surface; its sort is unchecked against measurements", "r²SCAN": 284.2, "RPBE": 284.25, "PBEsol": 284.47}, {"member": "W(NtBu)2(NMe2)2", "note": "1s of C in W(NtBu)2(NMe2)2, bonded to 3 H and N; the mean of 3 at 285.18 and 1 at 285.57 in r²SCAN; its own record has a doubt; its sort is unchecked against measurements", "r²SCAN": 285.28, "RPBE": 285.25, "PBEsol": 285.25}], "agreement": {"margin": 0.1, "all methods": {"on_each_member's_sign": {"agree": 2, "disagree": 0}, "on_each_pair's_order": {"agree": 1, "disagree": 0}}, "RPBE against r²SCAN": {"on_each_member's_sign": {"agree": 2, "disagree": 0}, "on_each_pair's_order": {"agree": 1, "disagree": 0}, "mean_difference": 0.01, "mean_absolute_difference_as_percent_of_the_mean_size": 0.0, "mean_absolute_difference_in_changes_between_members_as_percent_of_their_mean_size": 7.4}, "PBEsol against r²SCAN": {"on_each_member's_sign": {"agree": 2, "disagree": 0}, "on_each_pair's_order": {"agree": 1, "disagree": 0}, "mean_difference": 0.12, "mean_absolute_difference_as_percent_of_the_mean_size": 0.1, "mean_absolute_difference_in_changes_between_members_as_percent_of_their_mean_size": 27.8}}}]}